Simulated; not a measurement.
{"formula": "Cr3Se4", "space_group": "C2/m", "property": "Raman spectrum", "method": {"name": "harmonic modes at Γ, from force constants by displacements in r²SCAN", "program": "The DFT code, with our own scripts for the modes and their symmetries", "known_error": "In our tests on 8 metals, half of 23 measured Raman lines were met within 2.1%, but three were 13 to 15% off."}, "notes": ["Only a few kinds of bond are examined in naming a mode's motion, so it may also stretch others.", "The lines' areas aren't calculated.", "Scattering by magnons is left out.", "The k-points can move a metal's low modes far: in our tests a denser mesh raised one by half in one metal, and made a large imaginary one real in another.", "The remaining notes are on the crystal's structure and ground state.", "Without a U, r²SCAN can turn an insulating sulfide or selenide with moments into a metal, as r²SCAN did GaV₄S₈ in our tests, though most such metals had no gap in HSE06 either.", "r²SCAN can give a metal moments that are too large, or that the real one lacks, and can choose the wrong order.", "r²SCAN's large moments on Cr made several metals' volumes over 5% too large in our tests."], "caution": "Some of these results are doubtful; see the notes after them.", "values": {"lines_allowed_by_symmetry": 9, "strongest_line_cm-1": null, "strongest_line_percent_of_area": null, "strongest_line_efficiency_1e-9_per_cm_per_sr": null, "total_efficiency_1e-9_per_cm_per_sr": null, "lines": [{"frequency_cm-1": 110, "symmetry": "Ag", "kinetic_energy_and_motion": "Se 88%"}, {"frequency_cm-1": 112, "symmetry": "Bg", "kinetic_energy_and_motion": "Se 69%, Cr 31%"}, {"frequency_cm-1": 137, "symmetry": "Ag", "kinetic_energy_and_motion": "Se 84%, Cr 16%"}, {"frequency_cm-1": 142, "symmetry": "Bg", "kinetic_energy_and_motion": "Se 99%"}, {"frequency_cm-1": 157, "symmetry": "Ag", "kinetic_energy_and_motion": "Se 91%"}, {"frequency_cm-1": 179, "symmetry": "Ag", "kinetic_energy_and_motion": "Se 89%"}, {"frequency_cm-1": 226, "symmetry": "Bg", "kinetic_energy_and_motion": "Cr 69%, Se 31%; stretches Cr–Se"}, {"frequency_cm-1": 233, "symmetry": "Ag", "kinetic_energy_and_motion": "Cr 70%, Se 30%; stretches Cr–Se"}, {"frequency_cm-1": 256, "symmetry": "Ag", "kinetic_energy_and_motion": "Cr 81%, Se 19%; stretches Cr–Se"}], "optical_modes_by_where_symmetry_allows_them": {"Raman": "6Ag + 3Bg", "infrared": "3Au + 6Bu"}}, "structure": {"cell": {"a": 13.379, "b": 3.669, "c": 6.414, "beta": 117.13}, "sites": [["Cr", "2a", 0, 0, 0], ["Cr", "4i", 0.2615, 0, 0.2797], ["Se", "4i", 0.1243, 0, 0.4516], ["Se", "4i", 0.3657, 0, 0.022]], "relaxed_in": "r²SCAN", "starting_structure": "a calculated one from the Materials Project"}, "ground_state": {"method": "r²SCAN", "program": "dft", "energy_above_hull_meV_per_atom": 0, "magnetic_order": "ferromagnetic"}, "notes_on_the_results": {"notes": ["In r²SCAN the crystal has no gap, so any laser would be in resonance.", "A separate calculation of its harmonic spectrum, by frozen waves, found no imaginary mode at its own wavevectors."]}, "run_times": {"this_property": ["r²SCAN finite-difference Γ-point phonons with their ground state (7 atoms, 648 k-points, spin-polarised): 15 min on 16 vCPUs (Intel Xeon)."]}}